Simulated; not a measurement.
{"formula": "Ba3SrTi4O12", "space_group": "I4mm", "property": "pair of antisites", "of": {"defect": "Ba and Sr on each other's sites", "charge": 0}, "method": {"name": "r²SCAN supercell, relaxed in a fixed cell", "program": "dft", "known_error": "It wasn't checked against measurement; in seven tests a larger cell changed it by up to 0.34 eV, and may change it by more where the two atoms aren't neighbours or leave their sites."}, "notes": ["Two nearby atoms of unlike elements, from among Ba, Sr and Ti, were exchanged in a supercell of 80 atoms that repeats every 11.2 Å, and all atoms were relaxed in the fixed cell.", "Only the neutral defect was calculated, though in a crystal with a gap a charged one may cost less.", "An element's sites are numbered in the order in which the structure lists them.", "The remaining notes are on the crystal's structure and ground state.", "The gap in r²SCAN is typically 20 to 30% too narrow, by our tests."], "structure": {"cell": {"a": 7.912, "c": 8.123}, "sites": [["Ba", "2a", 0, 0, 0], ["Ba", "4b", 0, 0.5, 0.0006], ["Sr", "2a", 0, 0, 0.5089], ["Ti", "8c", 0.2492, 0.2492, 0.2591], ["O", "8c", 0.2466, 0.2466, 0.4848], ["O", "8d", 0.2476, 0, 0.7399], ["O", "8d", 0.2492, 0, 0.2408]], "relaxed_in": "r²SCAN", "starting_structure": "an ordered model of a disordered alloy, made by putting other elements into a structure from the Materials Project or the Crystallography Open Database and relaxing it with the learned potential PET-OMat"}, "values": {"energy_to_exchange_two_nearby_atoms_eV": -0.02}, "ground_state": {"method": "r²SCAN", "program": "dft", "energy_above_hull_meV_per_atom": 6, "magnetic_order": "none"}, "notes_on_the_results": {"notes": ["The cheapest pair is Ba2–Sr (3.96 Å), whose exchange takes −0.02 eV. Since that is below zero, the crystal is lower with some atoms exchanged than in this order.", "The mean distance to the atoms that were nearest to each site goes from 2.83 to 2.80 Å with Sr on Ba2's site (12 O, which end at 2.70 to 2.95 Å) and from 2.81 to 2.83 Å with Ba on Sr's site (12 O).", "The crystal's gap in r²SCAN is 2.24 eV, and the swap leaves no level deep in it, and no free electrons or holes.", "A learned potential (PET-OMat) gave DFT its first guesses, and found no other low minimum by pushing the atoms around this pair, leaving aside any in which it goes back. Also relaxed: Ba1–Sr (3.99 Å), 0.02 eV higher; Ba1–Sr (4.13 Å), 0.02 eV higher. Further pairs were relaxed only with that potential, which puts Sr–Ti (3.45 Å), Sr–Ti (3.47 Å), Ba1–Ti (3.42 Å) and 3 more higher, though it can misrank them."]}, "run_times": {"this_property": ["The learned potential PET-OMat, relaxations of a supercell with an antisite pair (80 atoms, 9 defect positions): 82 s on 16 vCPUs (AMD EPYC).", "r²SCAN relaxation in a fixed cell, 4 runs (80 atoms, 2×2×2 k-mesh): from 18 s (4 steps) to 30 s (5 steps) on 16 vCPUs (AMD EPYC), summing to 99 s.", "r²SCAN single point, 9 runs (80 atoms): from 17 s (16 k-points) to 56 s (2×2×2 k-mesh, spin-polarised) on 16 vCPUs (AMD EPYC), summing to 4.7 min.", "r²SCAN single point, 2 runs (20 atoms): 7 s (32 k-points) and 15 s (4×4×4 k-mesh) on 4 vCPUs (AMD EPYC).", "Together these used 2.1 vCPU-hours.", "Its runs, timed or not, include those on the perfect crystal."]}}